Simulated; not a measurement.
{"formula": "Hf0.25Cr0.75N", "space_group": "Fm-3m", "property": "random alloy", "of": {"alloy": "Hf1-xCrxN", "x": 0.75}, "method": {"name": "r²SCAN on a special quasirandom cell of 64 atoms, at 0 K and without the entropy of mixing", "program": "The DFT code, and icet 4.0 for the arrangement", "known_error": "We have no test on such alloys, and in our tests on eight alloys of two metals, the mixing energy missed the measured or fitted one by 17 meV per atom on average, and by 48 in Cu–Au."}, "notes": ["The cell's spins were started in the antiferromagnetic order that was found for CrN. No other start was tried, so a lower state may exist, and a real alloy's spins may be disordered. The mixing energy is taken from each end member's own lowest state, which for HfN has no moments.", "In our tests on metals, r²SCAN made strong magnets' moments 14% too large on average, and gave moments to many that have no magnetic order, which can also shift a mixing energy.", "Without a U, r²SCAN's gap in a compound with moments on an open d shell can be several times too narrow, or missing.", "The distances are means over each shared site's 6 nearest atoms."], "structure": {"cell": {"a": 4.281}, "sites": [[{"Hf": 0.25, "Cr": 0.75}, "4a", 0, 0, 0], ["N", "4b", 0.5, 0.5, 0.5]], "relaxed_in": "r²SCAN", "starting_structure": "one between the relaxed HfN and CrN, both begun in the structure of HfN, which is a measured one from the Crystallography Open Database"}, "values": {"mixing_energy_meV_per_atom": 45.5, "interaction_parameter_eV_per_shared_site": 0.486, "formation_energy_eV_per_atom": -1.071, "net_spin_moment_μB_per_atom": null, "mean_sizes_of_spin_moments_in_atomic_spheres_μB": {"Cr": 2.41}, "density_g_per_cm3": 8.27, "volume_Å3_per_atom": 9.8, "volume_above_vegards_law_percent": 3.1, "mean_nearest_neighbour_distances_Å": {"Hf–N": 2.18, "Cr–N": 2.13}}, "ground_state": {"method": "r²SCAN", "program": "dft", "energy_above_hull_meV_per_atom": 56}, "notes_on_the_results": {"notes": ["The cell has no gap in r²SCAN, so HSE06 wasn't run.", "Among measured and predicted phases the hull is of CrN (Fm-3m), Hf7N8 (P-1) and Cr, and lies 10 meV per atom below the end members in this structure, from which the mixing energy is taken.", "The mixing energy takes the end members on their usual meshes, and would be 45.8 meV per atom with them on the cell's own k-points. In our tests on small cells of metals, the k-points left errors of up to 4 meV per atom in the mixing energy.", "The structure is the supercell's average, in HfN's symmetry, and the atoms lie up to 0.17 Å from its sites. A learned potential took the relaxation's first steps, and DFT finished it.", "The formation energy is relative to antiferromagnetic bcc Cr, hcp Hf and N₂ molecules.", "The cell's net moment of 0.01 μB per atom doesn't count as a value, since it may depend on this one arrangement, and on how its spins were started."]}, "run_times": {"this_property": ["r²SCAN single point, 4 runs (2 atoms): from 2 s (13×13×13 k-mesh, light settings) to 3 s (13×13×13 k-mesh, spin-polarised, light settings) on 4 vCPUs, summing to 10 s.", "r²SCAN relaxation, 2 runs (2 atoms): 6 s (21×21×21 k-mesh, 2 steps) and 7 s (16×16×16 k-mesh, 5 steps) on 4 vCPUs (Intel Xeon).", "r²SCAN single point with band energies (2 atoms, 12×12×12 k-mesh, bands at 298 k-points): 8 s on 4 vCPUs (Intel Xeon Platinum 8259CL).", "r²SCAN single point with density of states (2 atoms, 18×18×18 k-mesh): 8 s on 4 vCPUs (Intel Xeon Platinum 8175M).", "r²SCAN+SOC single point with density of states (2 atoms, 18×18×18 k-mesh): 8 s on 4 vCPUs (AMD EPYC 9R45).", "The learned potential PET-OMat, first guess at the structure, which DFT may not use (2 atoms): 5 s on 4 vCPUs (AMD EPYC).", "r²SCAN single point, 17 runs: from 3 s (2 atoms, 8×8×8 k-mesh, spin-polarised) to 20 s (8 atoms, 864 k-points, spin-polarised) on 4 vCPUs (Intel Xeon), summing to 2.2 min.", "r²SCAN single point, 4 runs (spin-polarised): from 7 s (8 atoms, 1,024 k-points, light settings) to 11 min (64 atoms, 144 k-points) on 16 vCPUs (Intel Xeon), summing to 12 min.", "r²SCAN relaxation, 7 runs (spin-polarised): from 6 s (2 atoms, 17×17×17 k-mesh, 6 steps) to 10 s (2 atoms, 13×13×13 k-mesh, 6 steps) on 4 vCPUs (Intel Xeon), summing to 54 s.", "r²SCAN relaxation, 4 runs (spin-polarised): from 7 s (8 atoms, 240 k-points, 8 steps) to 11 min (64 atoms, 72 k-points, 6 steps) on 16 vCPUs (Intel Xeon), summing to 11 min.", "r²SCAN single point with band energies (8 atoms, 864 k-points, bands at 301 k-points, spin-polarised): 8 s on 16 vCPUs (Intel Xeon).", "r²SCAN single point with band energies, 2 runs (8 atoms, 864 k-points, spin-polarised): 16 s (bands at 10 k-points) and 17 s (bands at 24 k-points) on 4 vCPUs (Intel Xeon).", "The learned potential PET-OMat, relaxations of the shaken end members, with the choice of their supercell (64 atoms): 13 s on 4 vCPUs (AMD EPYC).", "icet and the learned potential PET-OMat, search for a special quasirandom structure, and its relaxation to start DFT from (64 atoms): 19 s on 4 vCPUs (AMD EPYC).", "Together these used 6.5 vCPU-hours.", "Of these, the runs added for a random alloy's supercell (methods run: r²SCAN, a learned potential) used 6.5 vCPU-hours.", "A calculation may also rest on runs that weren't added for it.", "Its runs, timed or not, include those on its pure end members."]}}